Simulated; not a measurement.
{"formula": "Ta3Ge", "space_group": "P4_2/n", "property": "phonon spectrum", "method": {"name": "harmonic phonons by finite displacements in r²SCAN", "program": "The DFT code for the forces and phonopy 4.13 for the interpolation, with our own scripts for the force constants and sums", "known_error": "In our tests on crystals that r²SCAN makes metals without moments, the entropy at 298 K was typically 2% from the measured one and at worst 13% too low (13 crystals), the highest optical frequency at Γ, without any longitudinal shift, typically 4% and at worst 14% (14), and the zone's boundary wasn't tested."}, "notes": ["The force constants are from frozen waves at 9 distinct wavevectors, on a superlattice that is at least 20 Å across.", "The k-mesh stands for a supercell 41 Å across, and not the 48 or more that we aim at in a metal, to keep within our limits on one calculation's memory and time.", "The electrons are smeared by 0.15 eV, which weakens any anomaly that comes from the Fermi surface.", "The sums over the modes are given whether or not the crystal survives to each temperature, and leave out anharmonicity, thermal expansion and the electrons' part.", "The k-points can move a metal's low modes far: in our tests a denser mesh raised one by half in one metal, and made a large imaginary one real in another.", "An instability that the Fermi surface causes between the calculated wavevectors could be missed, as could a weak one to a uniform strain.", "The Debye temperature is that of a Debye spectrum with the same mean frequency, and can lie far from the usual one, which rests on the sound waves.", "The dispersion's lines are in the reciprocal axes of the conventional cell, and run from Γ up to the wave that doubles the primitive cell. A point with * is interpolated, which is least sure for the lowest branches, and can make a real mode imaginary. Only the lowest and the highest modes are listed, and … stands for the rest.", "The values leave out spin–orbit coupling."], "caution": "The crystal's structure or ground state is in some doubt; see the notes after the results.", "structure": {"origin_choice": 2, "cell": {"a": 10.254, "c": 5.249}, "sites": [["Ta", "8g", 0.0375, 0.562, 0.2349], ["Ta", "8g", 0.1007, 0.2323, 0.03], ["Ta", "8g", 0.151, 0.6647, 0.7169], ["Ge", "8g", 0.0463, 0.2213, 0.5336]], "relaxed_in": "r²SCAN", "starting_structure": "a calculated one from the Materials Project"}, "values": {"has_imaginary_modes": false, "highest_frequency_cm-1": 284, "optical_frequencies_at_gamma_cm-1": [67, 67, 68, 72, 74, 74, 77, 79, 79, 84, 89, 89, 92, 92, 93, 96, 100, 102, 102, 105, 105, 108, 109, 110, 115, 116, 116, 116, 118, 118, 119, 120, 123, 124, 124, 126, 126, 130, 130, 130, 132, 136, 138, 138, 142, 142, 144, 148, 148, 150, 152, 154, 154, 155, 155, 155, 157, 159, 159, 160, 162, 164, 170, 174, 175, 175, 176, 178, 185, 233, 233, 234, 235, 236, 236, 246, 248, 265, 266, 270, 271, 273, 273, 273, 273, 276, 276, 279, 280, 280, 280, 281, 284], "frequencies_at_zone_boundary_cm-1": {"X": [38, 38, 43, 43, 68, 68, 72, 72, 75, 75, 78, 78, 83, 83, 90, 90, 92, 92, 97, 97, 99, 99, 105, 105, 110, 110, 111, 111, 114, 114, 116, 116, 116, 116, 120, 120, 123, 123, 128, 128, 131, 131, 135, 135, 140, 140, 142, 142, 144, 144, 147, 147, 150, 150, 150, 150, 155, 155, 156, 156, 160, 160, 165, 165, 168, 168, 170, 170, 175, 175, 182, 182, 231, 231, 234, 234, 240, 240, 246, 246, 266, 266, 269, 269, 273, 273, 275, 275, 276, 276, 278, 278, 280, 280, 283, 283], "M": [43, 43, 44, 44, 48, 48, 64, 64, 83, 83, 87, 87, 90, 90, 93, 93, 93, 93, 102, 102, 102, 102, 105, 105, 106, 106, 112, 112, 113, 113, 117, 117, 118, 118, 118, 118, 123, 123, 126, 126, 127, 127, 132, 132, 136, 136, 138, 138, 140, 140, 146, 146, 147, 147, 156, 156, 156, 156, 161, 161, 162, 162, 163, 163, 167, 167, 174, 174, 174, 174, 180, 180, 228, 228, 237, 237, 241, 241, 243, 243, 267, 267, 269, 269, 270, 270, 275, 275, 278, 278, 279, 279, 281, 281, 282, 282], "A": [54, 74, 79, 79, 82, 84, 84, 85, 85, 87, 88, 89, 90, 90, 91, 92, 95, 98, 103, 104, 105, 105, 107, 109, 112, 113, 113, 114, 114, 118, 119, 119, 119, 120, 124, 126, 130, 130, 130, 132, 132, 134, 137, 137, 138, 144, 144, 145, 145, 146, 146, 146, 149, 149, 149, 153, 154, 156, 156, 157, 157, 158, 159, 159, 162, 163, 164, 168, 168, 169, 169, 173, 226, 230, 230, 232, 232, 232, 238, 239, 258, 266, 266, 266, 266, 266, 268, 272, 275, 276, 276, 276, 276, 276, 278, 282], "Z": [63, 63, 77, 77, 79, 79, 83, 83, 88, 88, 89, 89, 97, 97, 98, 98, 102, 102, 103, 103, 105, 105, 108, 108, 111, 111, 113, 113, 114, 114, 116, 116, 120, 120, 126, 126, 129, 129, 133, 133, 136, 136, 137, 137, 137, 137, 139, 139, 141, 141, 144, 144, 147, 147, 148, 148, 153, 153, 158, 158, 161, 161, 164, 164, 166, 166, 167, 167, 171, 171, 174, 174, 226, 226, 233, 233, 234, 234, 236, 236, 261, 261, 265, 265, 267, 267, 270, 270, 276, 276, 277, 277, 278, 278, 278, 278], "R": [68, 68, 74, 74, 79, 79, 84, 84, 87, 87, 88, 88, 93, 93, 96, 96, 101, 101, 104, 104, 105, 105, 107, 107, 110, 110, 113, 113, 115, 115, 119, 119, 121, 121, 125, 125, 130, 130, 132, 132, 135, 135, 137, 137, 139, 139, 142, 142, 143, 143, 147, 147, 148, 148, 150, 150, 154, 154, 155, 155, 159, 159, 161, 161, 164, 164, 169, 169, 170, 170, 171, 171, 226, 226, 231, 231, 235, 235, 236, 236, 261, 261, 265, 265, 268, 268, 270, 270, 275, 275, 276, 276, 278, 278, 280, 280]}, "dispersion_cm-1": {"(ζ, 0, 0)": {"ζ = 0": [0, 0, 0, 67, 67, 68, 72, 74, 74, 77, 79, 79, 84, 89, 89, 92, 92, 93, 96, 99, 102, 102, "…", 279, 280, 280, 280, 281, 284], "ζ = 1/4*": [19, 21, 36, 55, 62, 69, 72, 74, 75, 76, 79, 80, 82, 89, 90, "…", 279, 280, 281, 282, 284], "ζ = 1/2": [38, 38, 43, 43, 68, 68, 72, 72, 75, 75, 78, 78, 83, 83, 90, 90, 92, 92, 97, 97, 99, 99, 105, 105, 110, 110, 111, 111, 114, 114, "…", 275, 275, 276, 276, 278, 278, 280, 280, 283, 283]}, "(ζ, ζ, 0)": {"ζ = 0": [0, 0, 0, 67, 67, 68, 72, 74, 74, 77, 79, 79, 84, 89, 89, 92, 92, 93, 96, 99, 102, 102, "…", 279, 280, 280, 280, 281, 284], "ζ = 1/4*": [22, 27, 53, 55, 58, 61, 65, 66, 74, 80, 81, 85, 85, 90, 91, "…", 279, 280, 281, 282, 284], "ζ = 1/2": [43, 43, 44, 44, 48, 48, 64, 64, 83, 83, 87, 87, 90, 90, 93, 93, 93, 93, 102, 102, 102, 102, 105, 105, 106, 106, 112, 112, 113, 113, "…", 275, 275, 278, 278, 279, 279, 281, 281, 282, 282]}, "(0, 0, ζ)": {"ζ = 0": [0, 0, 0, 67, 67, 68, 72, 74, 74, 77, 79, 79, 84, 89, 89, 92, 92, 93, 96, 99, 102, 102, "…", 279, 280, 280, 280, 281, 284], "ζ = 1/4": [38, 38, 65, 73, 73, 80, 80, 80, 82, 83, 83, 86, 86, 87, 95, 95, 96, 97, 97, 100, 105, "…", 275, 275, 276, 276, 279, 279, 281, 282], "ζ = 1/2": [63, 63, 77, 77, 79, 79, 83, 83, 88, 88, 89, 89, 97, 97, 98, 98, 102, 102, 103, 103, 105, 105, 108, 108, 111, 111, 113, 113, 114, 114, "…", 270, 270, 276, 276, 277, 277, 278, 278, 278, 278]}}, "density_of_states": {"bin_width_cm-1": 20, "percent_of_modes": [0, 1, 2, 5, 11, 16, 13, 16, 11, 0, 0, 7, 1, 14, 2]}, "mean_frequency_cm-1": 157, "mean_frequency_by_element_cm-1": {"Ta": 132, "Ge": 232}, "debye_temperature_of_the_mean_frequency_K": 302, "widest_gap_cm-1": 41, "branch_groups": [{"branches": 72, "range_cm-1": [0, 185], "kinetic_energy_percent": {"Ta": 94}}, {"branches": 8, "range_cm-1": [226, 248], "kinetic_energy_percent": {"Ge": 78, "Ta": 22}}, {"branches": 16, "range_cm-1": [258, 284], "kinetic_energy_percent": {"Ge": 82, "Ta": 18}}], "zero_point_energy_meV_per_atom": 29.2, "vibrational_free_energy_meV_per_atom": {"50 K": 29, "100 K": 25, "200 K": 5, "298 K": -26, "600 K": -165, "1000 K": -408}, "vibrational_entropy_J_per_K_mol_atoms": {"50 K": 3.5, "100 K": 12.0, "200 K": 25.7, "298 K": 34.8, "600 K": 51.8, "1000 K": 64.4}, "isochoric_heat_capacity_J_per_K_mol_atoms": {"50 K": 7.8, "100 K": 16.6, "200 K": 22.2, "298 K": 23.6, "600 K": 24.6, "1000 K": 24.8}, "isochoric_specific_heat_at_298_K_J_per_g_K": 0.153, "mean_on_site_force_constant_N_per_m": {"Ta": 210, "Ge": 247}, "rms_displacement_along_one_axis_at_298_K_Å": {"Ta": 0.061, "Ge": 0.062}, "rms_displacement_along_one_axis_at_0_K_Å": {"Ta": 0.028, "Ge": 0.034}, "rms_displacement_by_axis_at_298_K_Å": {"Ta": {"c": 0.06, "perpendicular to c": 0.061}, "Ge": {"c": 0.061, "perpendicular to c": 0.063}}}, "ground_state": {"method": "r²SCAN", "program": "dft", "energy_above_hull_meV_per_atom": 0, "magnetic_order": "none"}, "notes_on_the_results": {"notes": ["The zone's boundary is listed only where a wave doubles the cell. The softest mode there has 88% of its kinetic energy on Ta and 12% on Ge, and moves the atoms mostly along c.", "The remaining notes are on the crystal's structure and ground state.", "Only estimates put some other structures of this formula higher, so one may still be lower. They rest partly on a stored DFT result in the DFT code's r²SCAN+rVV10, shifted by a fit to the scale of the DFT code's r²SCAN, and partly on a structure that a learned potential relaxed, and DFT didn't."]}, "run_times": {"this_property": ["r²SCAN single point, 160 runs: from 45 s (32 atoms, 128 k-points) to 24 min (128 atoms, 32 k-points) on 16 vCPUs, summing to 21 h.", "phonopy, phonon spectrum and thermal properties from given force constants (32 atoms): 3 s on 4 vCPUs (AMD EPYC).", "phonopy, phonon density of states from given force constants (32 atoms): 3 s on 4 vCPUs (AMD EPYC).", "phonopy, phonon dispersion from given force constants (32 atoms): 2 s on 4 vCPUs (AMD EPYC).", "Together these used 337 vCPU-hours."]}}